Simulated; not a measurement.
{"formula": "MgSO4", "space_group": "Cmcm", "property": "quasiparticle band gap", "method": {"name": "G₀W₀ from r²SCAN, without phonons or spin–orbit coupling", "program": "dft", "known_error": "In our tests on 11 crystals to which it gave over 7 eV, G₀W₀ from r²SCAN missed the measured band gap by 0.45 eV on average and by up to 0.9, and was too wide in all five oxides and too narrow in three of four fluorides."}, "notes": ["Excitons absorb light below this gap: by some tens of meV in a covalent semiconductor, by up to several tenths of an eV in an oxide, and by 1 to 4 eV where molecular ions or separate groups, such as NO₂⁻ or VO₄³⁻, hold them.", "The DFT code gives the quasiparticle levels, and our own scripts extrapolate them in plane waves and k-points and interpolate them onto a denser mesh of k-points.", "Coordinates of k are in the reciprocal axes of the conventional cell."], "structure": {"cell": {"a": 5.184, "b": 7.899, "c": 6.464}, "sites": [["Mg", "4a", 0, 0, 0], ["S", "4c", 0, 0.351, 0.25], ["O", "8f", 0, 0.2493, 0.0621], ["O", "8g", 0.2346, 0.4622, 0.25]], "relaxed_in": "r²SCAN", "starting_structure": "a measured one from the Crystallography Open Database"}, "values": {"band_gap_eV": 9.73, "gap_type": "indirect, but nearly direct", "valence_top_at": "zone-boundary point k = (0, 1, 0)", "conduction_bottom_at": "Γ", "least_direct_gap_eV": 9.8, "least_direct_gap_at": "Γ", "numerical_error_eV": 0.09, "quasiparticle_weight_at_valence_top": 0.82, "quasiparticle_weight_at_conduction_bottom": 0.87, "gap_between_the_same_states_in_r²SCAN_eV": 6.59, "gap_between_the_same_states_with_bare_exchange_eV": 16.9}, "ground_state": {"method": "r²SCAN", "program": "dft", "energy_above_hull_meV_per_atom": 0, "band_gap_eV": 6.59, "magnetic_order": "none"}, "notes_on_the_results": {"notes": ["On 64 k-points, with the screening and the empty bands cut off at 100 eV, G₀W₀'s gap is an unconverged 9.16 eV. Extrapolating the mesh, from 32 and 64 points, changes that by −0.01 eV. Extrapolating the basis, by runs with harder PAW files and cutoffs of up to 260 eV on a coarser mesh, and by a remainder that is fitted to higher cutoffs in small cells, changes it by +0.58 eV. The numerical error is about ±0.09 eV, mostly from the basis.", "Leaving out phonons usually makes so wide a gap wider than the real one, but G₀W₀ itself can fall short here, and the two errors then partly cancel: against measured gaps with the phonons' narrowing removed, G₀W₀ from r²SCAN was 0.3 eV too narrow in MgO and 0.9 in LiF."]}, "run_times": {"this_property": ["G₀W₀@r²SCAN quasiparticle energies with their ground state, 5 runs (12 atoms): from 8 s (4 k-points, 341 bands, 100 eV screening cutoff) to 31 s (4 k-points, 1,300 bands, 260 eV screening cutoff) on 4 vCPUs (AMD EPYC), summing to 84 s.", "G₀W₀@r²SCAN quasiparticle energies with their ground state (12 atoms, 64 k-points, 341 bands, 100 eV screening cutoff): 11 s on 16 vCPUs (AMD EPYC).", "r²SCAN single point with band energies (12 atoms, 72 k-points, bands at 9 k-points): 5 s on 4 vCPUs (AMD EPYC).", "Together these used 8.9 vCPU-minutes."]}}